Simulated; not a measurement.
{"formula": "Dy3AlC", "space_group": "Pm-3m", "property": "Seebeck coefficient against doping and temperature", "of": {"carriers": "holes"}, "method": {"name": "Boltzmann equation at a constant relaxation time, on HSE06's bands without spin–orbit coupling", "program": "Our DFT code and BoltzTraP2 26.3.1", "known_error": "In our tests on five undoped semimetals at 300 K, it had the wrong sign in two, and missed the measured coefficients by 8 to 79 μV/K, while it gave another, Fe₂VAl, a false gap of about 1 eV. In later tests with our DFT code on ScAs and WSi₂, whose bands overlap by over 1 eV, it had the right signs, and missed their small coefficients by up to 7 μV/K. Our only test on a doped crystal whose bands overlap by over 0.1 eV in r²SCAN was Cu₃SbSe₄, which is really a semiconductor, and there it missed measured coefficients by up to 370 μV/K. Those tests were with spin–orbit coupling. Our tests had bands that were fitted to HSE06's levels at fewer k-points."}, "notes": ["Each mass is that of one parabolic band with as many holes and the same conductivity or Seebeck coefficient. Those are of the holes alone, and count the undoped crystal's own among them.", "While one sign of carrier conducts, the coefficient depends on how the relaxation time changes with energy, and not on its length. The second set of values has scattering in proportion to the density of states, which in doped crystals missed measurements by more, nearly always falling short, and sometimes had the wrong sign. Among undoped semimetals it had the measured sign in CoSi, NbP, NbAs, TaAs and ScAs, but on r²SCAN's bands not in Fe₂VAl.", "Doping only moves the Fermi level in the static crystal's bands, which is crude at 10²¹ per cm³. Phonon drag and polarons are left out, and whether the crystal can be so doped or so heated isn't calculated.", "The remaining notes are on the crystal's structure and ground state.", "Dy is calculated as trivalent, with its 4f electrons held in the core, so their moment and levels are left out. Its PAW file is pslibrary's, regenerated with an added f projector that was set by agreement with VASP."], "caution": "Some of these results are doubtful; see the notes after them.", "values": {"net_doping_per_cm3": [1e+18, 1e+19, 1e+20, 1e+21], "seebeck_coefficient_microvolt_per_K": {"300 K": [-32, -30, -7, 40], "600 K": [-28, -26, -4, 76], "900 K": [-21, -19, -2, 93]}, "seebeck_coefficient_with_scattering_by_density_of_states_microvolt_per_K": {"300 K": [10, 10, 13, -14], "600 K": [0, 1, 5, -18], "900 K": [-14, -14, -11, -17]}, "conductivity_over_relaxation_time_1e18_per_ohm_m_s": {"300 K": [15, 15, 14, 39], "600 K": [18, 18, 18, 36], "900 K": [23, 23, 23, 34]}, "undoped_seebeck_coefficient_microvolt_per_K": {"300 K": -32, "600 K": -28, "900 K": -21}, "undoped_seebeck_coefficient_with_scattering_by_density_of_states_microvolt_per_K": {"300 K": 10, "600 K": 0, "900 K": -15}, "undoped_conductivity_over_relaxation_time_1e18_per_ohm_m_s": {"300 K": 15, "600 K": 18, "900 K": 23}, "undoped_carriers_of_each_sign_per_cm3": {"300 K": 9.2e+19, "600 K": 1.5e+20, "900 K": 2.3e+20}, "fermi_level_below_the_valence_band_top_eV": {"300 K": [0.1, 0.1, 0.13, 0.36], "600 K": [0.11, 0.11, 0.13, 0.33], "900 K": [0.11, 0.11, 0.13, 0.29]}, "conductivity_mass_in_electron_masses": {"300 K": [0.49, 0.49, 0.5, 0.72], "600 K": [0.55, 0.55, 0.57, 0.79], "900 K": [0.68, 0.68, 0.69, 0.91]}, "seebeck_mass_in_electron_masses": {"300 K": [0.75, 0.75, 0.75, 1.3], "600 K": [0.84, 0.84, 0.87, 1.4], "900 K": [1.1, 1.1, 1.1, 1.6]}, "highest_power_factor_over_relaxation_time_1e10_W_per_m_K2_s": {"300 K": 6.1, "600 K": 21, "900 K": 30}, "doping_at_that_power_factor_per_cm3": {"300 K": 1e+21, "600 K": 1e+21, "900 K": 1e+21}, "seebeck_coefficient_at_that_power_factor_microvolt_per_K": {"300 K": 40, "600 K": 76, "900 K": 93}, "overlap_of_these_bands_eV": 0.22}, "structure": {"cell": {"a": 4.871}, "sites": [["Dy", "3c", 0, 0.5, 0.5], ["Al", "1a", 0, 0, 0], ["C", "1b", 0.5, 0.5, 0.5]], "relaxed_in": "r²SCAN", "starting_structure": "a calculated one from the Materials Project"}, "ground_state": {"method": "r²SCAN", "program": "our DFT code", "energy_above_hull_meV_per_atom": null, "magnetic_order_without_4f_moments": "none"}, "notes_on_the_results": {"notes": ["HSE06's levels were calculated at every k-point. A rough fit to them, from r²SCAN's bands, served only to choose the first of those k-points.", "The bands have an overlap of 0.22 eV, against an overlap of 0.13 eV in r²SCAN. A narrow gap or an overlap can change much with the method, and these results with it. The 4f electrons of Dy are held in the core. That leaves out their moments, which would scatter the carriers, and their levels, which may lie in the gap and trap them.", "Within 0.3 eV of their top, the valence bands have maxima at Γ (one valley).", "These bands leave out spin–orbit coupling, which our DFT code can't give with the PAW files that we made to hold 4f in the core. It would change the coefficient wherever it splits or moves a band's edge. In VASP's r²SCAN, the bands have an overlap of 0.13 eV with it, and an overlap of 0.14 eV without.", "The sums count the calculated bands' states within 1.2 eV of the band edges, with BoltzTraP2's limit on the Fermi function's argument (fd._FD_XMAX) set to 60. For the second set, our script finds the mean squared velocity at each energy in bins of 0.005 meV, on up to eight randomly shifted k-meshes.", "BoltzTraP2 interpolated the bands from 193 k-points that symmetry leaves distinct, and misses further points near the edges by about 1 meV. As a check, the sums were repeated with those further points in the interpolation, and on a coarser mesh of the interpolated bands, each time with other random shifts. That changes the given tables of Seebeck coefficients and conductivities by 1% or less, with a coefficient's size taken as at least 86 μV/K and at most 500.", "If the real crystal has a gap, even HSE06 may leave it too narrow or closed, since the structure was relaxed without one, which can move the bonds that set it.", "The undoped crystal's own electrons and holes change the coefficient by 10 μV/K or more up to 10²⁰ per cm³ at 300 K, up to 10²⁰ at 600 K and up to 10²¹ at 900 K, and the second set's often at heavier doping and lower temperature too. Those values, of which some even have their sign reversed, hang on the overlap, and on giving electrons and holes the same relaxation time.", "The undoped values hang on the overlap, and the coefficient above all on the assumption that electrons and holes have the same relaxation time. At 300 K the two sets disagree even in its sign, so the bands alone don't settle it.", "The highest power factor is sought among the dopings of 10¹⁷ to 10²¹ per cm³ that give the coefficient the carriers' own sign, and leave the Fermi level within 0.5 eV of the overlap. At 300, 600 and 900 K it is still rising at one of those limits. At 300, 600 and 900 K its coefficient is under 100 μV/K in size, so the carriers' own conduction of heat would leave a poor thermoelectric.", "The remaining notes are on the crystal's structure and ground state.", "The ground state's bands, in r²SCAN, touch or overlap only slightly, and that functional can close a real gap."]}, "run_times": {"this_property": ["Our DFT code, r²SCAN single point with band energies, 7 runs (5 atoms, 500 k-points): from 7 s (bands at 60 k-points) to 15 s (bands at 64 k-points) on 4 vCPUs (Intel Xeon), summing to 69 s.", "Gaussian-process model of a hybrid's correction to the bands, 4 runs: 1 to 2 s each on 4 vCPUs (AMD EPYC), summing to 7 s.", "Our DFT code, HSE06 single point with band energies, 4 runs (5 atoms, 54 k-points, light settings): from 90 s (bands at 20 k-points) to 16 min (bands at 246 k-points) on 16 vCPUs (Intel Xeon), summing to 21 min.", "BoltzTraP2, band interpolation and Boltzmann transport, 3 runs (5 atoms, 8 bands): from 23 s to 61 s (both of those: 193 irreducible k-points) on 4 vCPUs (AMD EPYC), summing to 2.0 min.", "BoltzTraP2, band interpolation and search for valleys (5 atoms, 8 bands, 193 irreducible k-points): 15 s on 4 vCPUs (AMD EPYC).", "Together these used 5.8 vCPU-hours."]}}